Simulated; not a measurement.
{"formula": "Y2TaRuSi2", "space_group": "P-4m2", "property": "altermagnetism and spin splitting", "method": {"name": "r²SCAN", "program": "dft", "known_error": "Its classing of a given order agreed with a second analysis for all 137 antiferromagnets in our tests, so it is as sure as the calculated order and structure."}, "notes": ["The values leave out spin–orbit coupling.", "The remaining notes are on the crystal's structure and ground state.", "r²SCAN can give a metal moments that are too large, or that the real one lacks, and can choose the wrong order."], "structure": {"cell": {"a": 3.953, "c": 7.526}, "sites": [["Y", "2g", 0, 0.5, 0.3477], ["Ta", "1a", 0, 0, 0], ["Ru", "1b", 0.5, 0.5, 0], ["Si", "2g", 0, 0.5, 0.7748]], "relaxed_in": "r²SCAN", "starting_structure": "a calculated one from the Open Quantum Materials Database"}, "values": {"is_altermagnet": false, "largest_spin_moment_within_a_sphere_μB": 0.17}, "ground_state": {"method": "r²SCAN", "program": "dft", "energy_above_hull_meV_per_atom": 75, "magnetic_order": "antiferromagnetic"}, "notes_on_the_results": {"notes": ["In the calculated order, spins are parallel out to 5.59 Å, and opposed in all of the Y–Y pairs at 5.93 Å and in none at 6.66 Å. The real crystal's pattern can be another.", "It isn't an altermagnet, since a translation takes one spin's atoms to the other's, which makes the two spins' bands the same at every k-point. None of the orders that were searched is one."]}}